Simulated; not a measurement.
{"formula": "Sr5W3O14", "space_group": "Cc", "property": "surface energy and band edges", "of": {"face": "(1 0 0)", "terminations": ["2 O, with W at 1.18 Å beneath it as cut", "2 O, with 2 O at 0.18 Å and Sr2W2 at 1.20 Å beneath it as cut"]}, "method": {"name": "r²SCAN on a slab", "program": "dft"}, "notes": ["The cut breaks 20.6 Sr–O (2.41 to 3.16 Å) and 3.4 W–O (2.11 Å) bonds per nm², for the two new faces together.", "The slab's two sides differ, so its energy and stress are their means, and any pair of numbers is in the order of the terminations.", "The slab is bare and stoichiometric. A learned potential (PET-OMat) chose its cut.", "The values leave out spin–orbit coupling.", "The remaining notes are on the crystal's structure and ground state.", "The crystal's structure is within 0.1 Å of space group Aea2.", "The gap in r²SCAN is typically 20 to 30% too narrow, by our tests."], "caution": "Some of these results are doubtful; see the notes after them.", "values": {"mean_surface_energy_J_per_m2": null, "ionisation_energy_eV": null, "electron_affinity_eV": null}, "structure": {"cell": {"a": 10.821, "b": 10.727, "c": 10.876, "beta": 89.99}, "sites": [["Sr", "4a", 0, 0.0003, 0], ["Sr", "4a", -0.0001, 0.5004, 0.0533], ["Sr", "4a", 0.0041, 0.2516, 0.278], ["Sr", "4a", 0.2417, 0.2637, 0.5362], ["Sr", "4a", 0.241, 0.2364, 0.0174], ["W", "4a", 0.2428, 0.4916, 0.7743], ["W", "4a", 0.2428, 0.0086, 0.779], ["W", "4a", 0.484, 0.25, 0.2766], ["O", "4a", 0.0111, 0.2049, 0.6122], ["O", "4a", 0.011, 0.2952, 0.941], ["O", "4a", 0.1266, 0.1275, 0.8214], ["O", "4a", 0.1267, 0.3724, 0.7321], ["O", "4a", 0.1522, 0.431, 0.4026], ["O", "4a", 0.1528, 0.0682, 0.1505], ["O", "4a", 0.1703, 0.3878, 0.168], ["O", "4a", 0.1709, 0.1121, 0.3854], ["O", "4a", 0.336, 0.39, 0.8854], ["O", "4a", 0.3364, 0.1103, 0.6681], ["O", "4a", 0.3531, 0.4316, 0.6521], ["O", "4a", 0.3535, 0.0695, 0.9011], ["O", "4a", 0.3748, 0.1286, 0.2324], ["O", "4a", 0.3746, 0.3712, 0.3209]], "relaxed_in": "r²SCAN", "starting_structure": "a calculated one from the Materials Project", "slab": {"atoms": 132, "thickness_A": 16.2, "surface_cell": {"a": 10.73, "b": 10.88, "gamma": 90.0}}}, "ground_state": {"method": "r²SCAN", "program": "dft", "energy_above_hull_meV_per_atom": 68, "magnetic_order": "none"}, "notes_on_the_results": {"notes": ["As cut, the slab has an electric field inside, from a polar cut or from charge that passes between its sides, and it wasn't relaxed. Another termination of this face needn't have one. Such a field tilts a slab's levels, and makes its energy depend on its thickness. So its figures are unreliable, and none is given as a value."], "on_the_method": {"known_error": "None applies, since it gives no value."}}, "run_times": {"this_property": ["The learned potential PET-OMat, first guess at the structure, which DFT may not use (44 atoms): 13 s on 4 vCPUs (Intel Xeon).", "The learned potential PET-OMat, screening and relaxations of candidate slabs, 5 runs: from 4.3 min (at most 128 atoms, 1 face) to 23 min (at most 200 atoms, 7 faces) on 16 vCPUs (AMD EPYC), summing to 51 min.", "r²SCAN single point, 22 runs: from 13 s (44 atoms, 4 k-points, cell with vacuum) to 21 min (132 atoms, 40 k-points, cell with vacuum) on 16 vCPUs, summing to 1.7 h.", "r²SCAN single point (44 atoms, 20 k-points): 71 s on 4 vCPUs (Intel Xeon 6975P-C).", "r²SCAN single point (44 atoms, 440 k-points): 6.2 min on 16 vCPUs (AMD EPYC).", "r²SCAN relaxation in a fixed cell, 6 runs (cell with vacuum): from 49 s (44 atoms, 9 k-points, 8 steps) to 4.9 min (88 atoms, 20 k-points, 6 steps) on 16 vCPUs, summing to 12 min.", "r²SCAN single point with band energies, 4 runs: from 15 s (44 atoms, 16 k-points, bands at 1 k-point) to 3.1 min (88 atoms, 9 k-points, bands at 20 k-points, cell with vacuum) on 16 vCPUs (Intel Xeon), summing to 6.3 min.", "HSE06 single point with band energies (44 atoms, 18 k-points, bands at 1 k-point): 64 s on 32 vCPUs (Intel Xeon).", "HSE06 single point, 2 runs (44 atoms, 4 k-points, cell with vacuum): 53 to 54 s each on 16 vCPUs (Intel Xeon).", "Together these used 49 vCPU-hours.", "These runs were for 7 cuts of its faces together."]}}